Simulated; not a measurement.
{"formula": "C8H10ClNO3", "space_group": "P-1", "property": "orbital make-up of the electronic states", "method": {"name": "r²SCAN+rVV10, with Löwdin's projections of the states", "program": "our DFT code", "known_error": "In our tests on 61 crystals, our DFT code and VASP agreed within 0.05 eV on a centre and 1 point on a share nine times in ten, but another choice of orbitals often changes a share by 10 to 60% of itself, and typically moves a centre by 0.1 eV, or by 0.3 for an early metal's d and 0.7 for a metal's p."}, "notes": ["Our DFT code projects the states on free atoms' orbitals, made orthogonal by Löwdin's method, and our own script averages over energy, so counts and shares are approximate.", "A shell's centre is the mean energy of the middle 80% of its filled states, over all its element's atoms, and its marks are the means around their 10% and 90% points. Its count includes its share of the bonds, so a formally empty shell has one too.", "Energies are from the valence-band top, and states are counted down to −12 eV. A shell may have gaps between its marks, so its centre is a mean and needn't be a level. Weight in a distant band can pull a mark far out, and the centre too.", "The shares of the highest filled and the lowest empty state are means over any states that are degenerate with them. Those within 0.3 eV can differ, since a flatter band nearby can outweigh that state.", "The rest of the states lies in shells that aren't named, such as most elements' outer s, or in no orbital, as between the atoms.", "The remaining notes are on the crystal's structure and ground state.", "In a crystal of molecules, the gap in r²SCAN+rVV10 was typically 35 to 45% narrower than by G₀W₀ in our tests."], "caution": "Some of these results are doubtful; see the notes after them.", "values": {"filled_shells": {"C 2p": {"electrons_per_atom": 2.7, "centre_eV": -4.67, "lower_mark_eV": -9.6, "upper_mark_eV": -0.7}, "H 1s": {"electrons_per_atom": 0.6, "centre_eV": -5.78, "lower_mark_eV": -9.5, "upper_mark_eV": -3.0}, "O 2p": {"electrons_per_atom": 4.8, "centre_eV": -3.35, "lower_mark_eV": -7.5, "upper_mark_eV": -0.4}, "N 2p": {"electrons_per_atom": 3.5, "centre_eV": -6.22, "lower_mark_eV": -10.6, "upper_mark_eV": -2.0}, "Cl 3p": {"electrons_per_atom": 5.7, "centre_eV": -0.3, "lower_mark_eV": -1.2, "upper_mark_eV": 0.0}}, "shares_within_0.3_eV_of_the_valence_band_top_percent": {"Cl 3p": 56, "O 2p": 25, "C 2p": 16, "N 2p": 1, "the rest": 2}, "shares_within_0.3_eV_of_the_conduction_band_bottom_percent": {"C 2p": 75, "N 2p": 12, "O 2p": 9, "Cl 3p": 1, "the rest": 3}, "shares_of_the_highest_filled_state_percent": {"Cl 3p": 80, "C 2p": 11, "O 2p": 7, "the rest": 1}, "shares_of_the_lowest_empty_state_percent": {"C 2p": 75, "N 2p": 14, "O 2p": 8, "the rest": 3}}, "structure": {"cell": {"a": 6.503, "b": 7.968, "c": 9.609, "alpha": 70.55, "beta": 75.28, "gamma": 69.31}, "sites": [["C", "2i", 0.2215, 0.4115, 0.3656], ["C", "2i", 0.2322, 0.6928, 0.9701], ["C", "2i", 0.2278, 0.2357, 0.4569], ["C", "2i", 0.2312, 0.8824, 0.8798], ["C", "2i", 0.227, 0.4502, 0.2119], ["C", "2i", 0.2224, 0.6373, 0.1189], ["C", "2i", 0.2395, 0.3054, 0.1548], ["C", "2i", 0.2456, 0.1323, 0.2508], ["H", "2i", 0.2113, 0.5193, 0.4143], ["H", "2i", 0.2418, 0.6008, 0.9055], ["H", "2i", 0.2233, 0.1967, 0.5764], ["H", "2i", 0.2126, 0.7356, 0.1776], ["H", "2i", 0.2462, 0.9666, 0.4645], ["H", "2i", 0.2473, 0.3257, 0.0365], ["H", "2i", 0.2574, 0.0144, 0.2141], ["H", "2i", 0.2658, 0.1101, 0.8806], ["H", "2i", 0.2858, 0.6455, 0.5879], ["H", "2i", 0.4093, 0.6955, 0.4246], ["O", "2i", 0.2143, 0.935, 0.7472], ["O", "2i", 0.2543, 0.9892, 0.9526], ["O", "2i", 0.2734, 0.739, 0.4921], ["N", "2i", 0.2399, 0.1016, 0.3978], ["Cl", "2i", 0.3307, 0.3565, 0.7513]], "relaxed_in": "r²SCAN+rVV10", "starting_structure": "a measured one from the Crystallography Open Database"}, "ground_state": {"method": "r²SCAN+rVV10", "program": "our DFT code", "energy_above_hull_meV_per_atom": 193, "magnetic_order": "none"}, "notes_on_the_results": {"notes": ["What a shell has below the lowest energy that is counted, as in the 2s bands of N, O and F, is left out, so its count can be short. That limit may run through a band here, so the marks and centres of N 2p may depend on it.", "The remaining notes are on the crystal's structure and ground state.", "Its volume ends 6% smaller than in the measured structure from which it began. The calculation leaves out thermal and zero-point expansion."]}, "run_times": {"this_property": ["Our DFT code, r²SCAN+rVV10 single point with density of states (46 atoms, 48 k-points, 504-point k-mesh for the density of states): 91 s on 16 vCPUs (AMD EPYC)."]}}